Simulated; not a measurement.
{"formula": "Ti3VGa2N2", "space_group": "P3m1", "property": "electric field gradients and quadrupole couplings", "method": {"name": "r²SCAN", "program": "dft", "known_error": "In our tests on 74 crystals, none a known magnet or with a U, 83 quadrupole couplings lay typically 10% from the measured ones, but small ones can be far off, and in four salts with nearly degenerate d orbitals Fe's Mössbauer splittings were mostly 1.6 to 3 times too large."}, "notes": ["The gradients are for atoms at rest. Vzz is the tensor's principal value of largest size. A coupling is the size of eQVzz/h, for the isotope's tabulated quadrupole moment Q (Stone, IAEA, INDC(NDS)-0833, 2021). A site's number counts its element's sites in the structure's order.", "The gradients are those of the magnetic state, whose order, uneven filling of the orbitals or slight distortion can give a site a gradient or an asymmetry that the structure's symmetry forbids. Where it makes a site's atoms differ, the largest is given. An NQR line leaves out the hyperfine field of that order, which would split it.", "The remaining notes are on the crystal's structure and ground state.", "r²SCAN can give a metal moments that are too large, or that the real one lacks, and can choose the wrong order."], "values": {"sites": {"Ti1": {"Vzz_1e21_V_per_m2": 1.25, "asymmetry": 0.08, "isotope": "49Ti", "quadrupole_coupling_size_MHz": 7.49, "highest_NQR_line_MHz": 1.6}, "Ti2": {"Vzz_1e21_V_per_m2": 0.74, "asymmetry": 0.1, "isotope": "49Ti", "quadrupole_coupling_size_MHz": 4.41, "highest_NQR_line_MHz": 0.943}, "Ti3": {"Vzz_1e21_V_per_m2": 0.96, "asymmetry": 0.09, "isotope": "49Ti", "quadrupole_coupling_size_MHz": 5.74, "highest_NQR_line_MHz": 1.23}, "V": {"Vzz_1e21_V_per_m2": -0.75, "asymmetry": 0.23, "isotope": "51V", "quadrupole_coupling_size_MHz": 0.938, "highest_NQR_line_MHz": 0.2}, "Ga1": {"Vzz_1e21_V_per_m2": -14.5, "asymmetry": 0.03, "Vzz_axis": "along c", "isotope": "69Ga", "quadrupole_coupling_size_MHz": 60.1, "highest_NQR_line_MHz": 30.1}, "Ga2": {"Vzz_1e21_V_per_m2": -14.3, "asymmetry": 0.01, "Vzz_axis": "along c", "isotope": "69Ga", "quadrupole_coupling_size_MHz": 59.2, "highest_NQR_line_MHz": 29.6}, "N1": {"Vzz_1e21_V_per_m2": 0.29, "asymmetry": 0.21, "isotope": "14N", "quadrupole_coupling_size_MHz": 0.145, "highest_NQR_line_MHz": 0.116}, "N2": {"Vzz_1e21_V_per_m2": 0.13, "asymmetry": 0.23, "isotope": "14N", "quadrupole_coupling_size_MHz": 0.066, "highest_NQR_line_MHz": 0.054}}}, "structure": {"cell": {"a": 2.975, "c": 13.148}, "sites": [["Ti", "1a", 0, 0, 0], ["Ti", "1a", 0, 0, 0.3298], ["Ti", "1b", "1/3", "2/3", 0.5069], ["V", "1b", "1/3", "2/3", 0.8305], ["Ga", "1a", 0, 0, 0.6719], ["Ga", "1b", "1/3", "2/3", 0.165], ["N", "1c", "2/3", "1/3", 0.4181], ["N", "1c", "2/3", "1/3", 0.9136]], "relaxed_in": "r²SCAN", "starting_structure": "a calculated one, made by putting other elements into a structure from the Materials Project or the Crystallography Open Database and relaxing it with the learned potential PET-OMat"}, "ground_state": {"method": "r²SCAN", "program": "dft", "energy_above_hull_meV_per_atom": 24, "magnetic_order": "antiferromagnetic"}, "notes_on_the_results": {"notes": ["By Löwdin's projections, Ga1's p orbital along the axis of Vzz holds 1.08 electrons, and the two across it 0.67 each on average; Ga2's p orbital along the axis of Vzz holds 1.08 electrons, and the two across it 0.67 each on average. These counts move charge from anions to cations, so they compare only between sites with like neighbours, and to about 0.03 electron. In our tests such counts followed large changes of a gradient, but not always those of about 10%.", "At Ti1, Ti2, Ti3, V, N1 and N2, a coarser mesh of k-points may change the gradient by up to a quarter, or by 0.04 × 10²¹ V/m² where it is small."]}, "run_times": {"this_property": ["r²SCAN single point with electric field gradients, 2 runs (16 atoms, spin-polarised): 86 s (432 k-points) and 2.4 min (952 k-points) on 16 vCPUs (AMD EPYC).", "r²SCAN single point (16 atoms, 432 k-points, spin-polarised): 91 s on 16 vCPUs (AMD EPYC).", "Together these used 86 vCPU-minutes."]}}